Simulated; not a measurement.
{"defect": "interstitial H", "place": "5.0 Å into the amorphous GeO₂ from interface 1, Ge(001) under GeO₂", "stack": "GeO₂ on Ge(001)", "series": ["interstitial H in a stack of GeO₂ on Ge(001), by its depth at interface 2, Ge(001) under GeO₂"], "model": "The clean cell has 193 atoms and is 11.4 × 11.4 Å in the plane. It repeats 18 Å of Ge and 11 Å of amorphous GeO₂, with no vacuum. In the plane the Ge has r²SCAN's lattice constant (a = 5.677 Å). The film is one small, fully bonded network of about 3.6 g/cm³, which stands in for the glass. The channel's atoms with one, two and three bonds to O number 4, 4 and 0 at interface 1, and 1, 4 and 3 at interface 2. The cell is one of 48 networks that were annealed by switching bonds under a model of springs, with six H atoms on chosen sorts of site. The learned potential PET-MAD relaxed the lowest, and r²SCAN chose among eight for a low energy, a clean gap, a small field in the channel and a usual density. The cell was aged until 47 anneals and pushes with PET-MAD proposed nothing that r²SCAN put 0.01 eV lower. r²SCAN then relaxed its atoms and its period. A real interface has many local structures, and this is only one.", "method": "Plane-wave PAW DFT in our DFT code, with waves that fade out about a cutoff of 510 eV and end at 561, the one k-point (¼, ¼, ¼) and 0.01 eV of Gaussian smearing. The meta-GGA r²SCAN and the screened hybrid HSE06 each relaxed all the atoms, at a fixed lattice. The learned potential PET-MAD, which knows no charge, relaxed 122 starts near this site and proposed 32 forms. Rough neutral single points, and then the relaxed states' orbitals, suggested which charges could be stable with the Fermi level between about -1.7 and 1.8 eV on HSE06's scale below. No charge past ±4 was tried, nor past ±2 in a cell that differs from the clean one only by an O atom or an added H. r²SCAN relaxed the likeliest forms, and some that were built by rule, with the charge +1, 0 or −1. In each charge that it held, it also relaxed any new form among the lowest two that another learned potential found from those forms and 32 or more distortions. That search had two rounds, whose starts and forms are counted together, repeats included. The second had more and other distortions, and handed up to twice as many forms to r²SCAN. HSE06 relaxed the lowest of them and further starts, with the charge +1, 0 or −1. Each charge's lowest state was then solved again, in every functional, with a free spin and a search for lower electronic states. A charge counts only if it stays at the defect. Its periodic images are removed by this study's own solution of Komsa and Pasquarello's model, with a Gaussian charge and a fitted dipole between layers of calculated permittivity, lined up at the far atoms. As a check, HSE06 relaxed each state again in a cell of twice the area, without that search. A layer's band edges are calculated apart, in the same functional on a k-mesh, and lined up by the potential at its inner atoms. They are the bulk material's, and lack a thin layer's confinement, though a monolayer's are those of the lone sheet. A crystal's have r²SCAN's shift from spin–orbit coupling, which nothing else has, and a glass's lie in the tails of its bands. No energy has vibrations or temperature.", "known_errors": "Against 10 measured levels of dangling bonds at Si and SiC under SiO₂, HSE06 was 0.58 eV off on average (28% of the gap). That failed our check, as it did no better between like cases than predicting no change. On Si its +1/0 levels were on average 0.31 eV too low (28%), and its 0/−1 levels 0.13 eV too high (12%). On SiC those of a C adatom over a second-layer C, which may not be the measured centre, were 2.01 eV too high (62%). Against 46 measured levels of main-group defects in bulk crystals, placed in the middle of such stacks' channels, HSE06 gave a value for 43, and was 0.13 eV off on average (7% of the gap). That missed our marks, but beat predicting no change between like cases. Against 24 measured levels of transition metals placed likewise, HSE06 was 0.18 eV off on average (13% of the gap). That passed our check. Against 9 measured levels in insulators, which are less surely assigned, HSE06 gave a value for 7, and was 0.54 eV off on average (8% of the insulator's calculated gap), mostly too low. That missed our marks, but beat predicting no change between like cases. Against 36 measured valence offsets at insulators, HSE06 was 0.73 eV off on average (36% of their size), mostly too low. That missed our marks, but beat predicting no change between like cases. HSE06's isotropic hyperfine couplings were a median of 22% from 9 measured ones. That missed our marks, but beat predicting no change between like cases. This stack's HSE06 barrier for holes from Ge into amorphous GeO₂, as a mean over its interfaces, is 0.64 eV (16%) under the median of 3 laboratories' measurements, which span 0.9 eV. A 4×4 k-mesh moved r²SCAN's formation energies of seven defects by up to 0.03 eV (about 1%) in a stack on Si that is 12 Å wide, and a Si vacancy's by 0.18 eV (about 5%) in one of 11 Å. The search for forms had one round unless the method says two, and it can miss a lower one, above all in a glass. After one round, a harder search put some charge over 0.1 eV lower in r²SCAN in 18 of 70 random defects, by 0.55 eV on average (19% of those formation energies) and up to 1.3. After two, a third round did so in 8 of 50 others, by 0.47 eV on average (23% of those formation energies) and up to 1.0. A state with fewer than two unpaired electrons had our DFT code's light search for lower electronic states, and its standard one lowered none of 180 such states. In 139 defects, VASP's r²SCAN levels on the same structures differed by 0.02 eV on average (0.8% of the first layer's HSE06 gap).", "notes": ["In HSE06 these atoms have left their sites in the clean stack, by up to 1.5 Å: in charge −1, O193. The energies and levels of such a charge include that rearrangement.", "In HSE06's charge 0 and −1 the H is no atom or hydride, but still a proton on an anion, and each electron beyond charge +1 lies on the stack's own atoms beside it.", "A cell of twice the area moves HSE06's energy of charge 0 by -0.26 eV and −1 by -0.29 eV, so the values aren't converged to better than that.", "The defect may have further levels in its own layer's wider gap, since a charge whose orbital lies in the bands of Ge can't be kept on it here.", "In charge +1 it lies 4.6 Å into the amorphous GeO₂ from interface 2, Ge(001) under GeO₂."], "conventions": "Edges, levels and orbitals count from each functional's own valence edge of Ge, where that layer comes nearest to the defect. A formation energy has the Fermi level there, and exchanges atoms with H₂ molecules. Atoms keep their numbers in the clean stack. The near atoms' places count from the defect's centre, with z across the layers. Each is at its periodic image nearest that, so a bond may cross the cell's edge. An IAO charge is an atom's charge in our DFT code's intrinsic atomic orbitals. A distortion includes any shift of whole layers against each other, which so small a cell can exaggerate.", "band_edges_eV": {"HSE06": {"Ge": {"valence": 0.0, "conduction": 0.67}, "amorphous GeO₂": {"valence": -3.4, "conduction": 1.78}}, "HISS": {"Ge": {"valence": 0.0, "conduction": 0.93}, "amorphous GeO₂": {"valence": -3.91, "conduction": 2.38}}, "TASK": {"Ge": {"valence": 0.0, "conduction": 0.73}, "amorphous GeO₂": {"valence": -3.0, "conduction": 2.23}}, "r²SCAN": {"Ge": {"valence": 0.0, "conduction": 0.26}, "amorphous GeO₂": {"valence": -2.72, "conduction": 1.22}}, "G₀W₀ from HSE06, in the bulk crystal, on HSE06's scale, with no like correction to the defect's levels": {"known_error": "G₀W₀'s edges aren't shown to be better than the hybrids'.", "Ge": {"valence": -0.51, "conduction": 0.27}}}, "lowest held charges as the Fermi level rises through the gap of Ge": {"HSE06": ["+1", "−1"], "HISS": ["+1", "0", "−1"], "TASK": ["+1", "0", "−1"], "r²SCAN": ["+1", "0", "−1"]}, "charge_transition_levels": [{"charges": "+1/0", "eV": {"HSE06": 0.42, "HISS": 0.54, "TASK": 0.04, "r²SCAN": 0.15}, "against Ge": {"in the gap": ["HSE06", "HISS", "TASK", "r²SCAN"]}, "in_HSE06": {"both_charges_can_be_the_lowest": false, "mass_weighted_distortion_angstrom_root_u": 12.7, "note": "The two charges differ in their bonds, so the distortion and any relaxation energy include that rebonding, which may have a barrier.", "from the edges of Ge, eV": {"over_valence": 0.42, "under_conduction": 0.25}, "from the edges of amorphous GeO₂, eV": {"over_valence": 3.82, "under_conduction": 1.36}, "eV in a cell of twice the area": 0.18}}, {"charges": "+1/−1", "eV": {"HSE06": 0.41, "HISS": 0.6, "TASK": 0.08, "r²SCAN": 0.18}, "against Ge": {"in the gap": ["HSE06", "HISS", "TASK", "r²SCAN"]}, "in_HSE06": {"both_charges_can_be_the_lowest": true, "mass_weighted_distortion_angstrom_root_u": 15.5, "note": "The two charges differ in their bonds, so the distortion and any relaxation energy include that rebonding, which may have a barrier.", "from the edges of Ge, eV": {"over_valence": 0.41, "under_conduction": 0.26}, "from the edges of amorphous GeO₂, eV": {"over_valence": 3.81, "under_conduction": 1.37}, "eV in a cell of twice the area": 0.28}}, {"charges": "0/−1", "eV": {"HSE06": 0.4, "HISS": 0.66, "TASK": 0.12, "r²SCAN": 0.21}, "against Ge": {"in the gap": ["HSE06", "HISS", "TASK", "r²SCAN"]}, "in_HSE06": {"both_charges_can_be_the_lowest": false, "from the edges of Ge, eV": {"over_valence": 0.4, "under_conduction": 0.26}, "from the edges of amorphous GeO₂, eV": {"over_valence": 3.81, "under_conduction": 1.38}, "eV in a cell of twice the area": 0.37}}], "U = E(q+1) + E(q−1) − 2E(q), in eV, by q": {"0": {"HSE06": -0.01, "HISS": 0.12, "TASK": 0.09, "r²SCAN": 0.06}}, "charge_states": [{"charge": "+1", "formation_energy_eV": {"HSE06": -0.03, "HISS": -0.17, "r²SCAN": 0.21}, "in_HSE06": {"net_spin_moment_mu_B": 0, "atoms": [{"atom": "H194", "bonds_angstrom": {"O136": 0.984}, "iao_charge": 0.43}], "new_bonds_angstrom": {"O136–H194": 0.98}, "largest_move_of_a_host_atom_angstrom": {"within 5 Å": 0.96, "beyond": 0.46}, "included_correction_for_periodic_images_eV": 0.15, "near_atoms_angstrom": {"O193": [-0.93, 0.44, 0.8], "Ge110": [0.6, 0.78, 1.75], "O137": [2.26, -0.59, -0.63], "O166": [1.78, 1.63, 0.74], "O153": [1.37, -0.67, 2.29], "Ge125": [-2.45, 1.27, 0.85], "O185": [-0.68, 1.65, -2.33], "Ge129": [3.1, 0.8, -0.08], "O167": [-2.88, 0.2, -1.81], "O187": [1.05, -1.95, -2.63], "Ge117": [2.35, -2.09, -1.48], "O191": [0.05, 1.71, 3.12], "O155": [-2.91, -2.49, -0.71], "O138": [2.07, -3.31, -0.27], "Ge122": [0.58, 2.54, -3.13], "O132": [-2.62, 2.22, 2.29], "O136": [-4.04, 0.24, 1.12], "H194": [-4.11, -0.74, 1.14]}}, "change of HSE06's formation energy in a cell of twice the area, eV": -0.03, "higher_forms_without_the_electronic_search": {"r²SCAN": [{"eV_higher": 0.2, "net_spin_moment_mu_B": 0, "new_bonds_angstrom": {"O193–H194": 0.99}}, {"eV_higher": 0.34, "net_spin_moment_mu_B": 0, "new_bonds_angstrom": {"Ge125–O142": 1.92, "O136–H194": 0.97}, "broken_bonds_angstrom": {"Ge125–O136": 3.73}}, {"eV_higher": 0.37, "net_spin_moment_mu_B": 0, "new_bonds_angstrom": {"Ge119–O170": 1.9, "O155–H194": 0.97}, "broken_bonds_angstrom": {"Ge119–O155": 2.76}}]}}, {"charge": "0", "formation_energy_eV": {"HSE06": 0.39, "HISS": 0.37, "r²SCAN": 0.36}, "in_HSE06": {"net_spin_moment_mu_B": 1, "atoms": [{"atom": "H194", "bonds_angstrom": {"O193": 0.965}, "iao_charge": 0.41}, {"atom": "Ge125", "bonds_angstrom": {"O132": 1.792, "O186": 1.799, "O136": 1.804}, "bond_angles_degrees": [92.8, 100.0, 107.5], "iao_charge": 1.26, "iao_charge_in_the_clean_stack": 1.65}, {"atom": "O193", "bonds_angstrom": {"H194": 0.965, "Ge110": 1.772}, "bond_angles_degrees": [110.2], "iao_charge": -0.78, "iao_charge_in_the_clean_stack": -0.81}], "new_bonds_angstrom": {"O193–H194": 0.96}, "broken_bonds_angstrom": {"Ge125–O193": 2.54}, "largest_move_of_a_host_atom_angstrom": {"within 5 Å": 0.63, "beyond": 0.32}, "hirshfeld_spins": {"Ge125": 0.54}, "hyperfine_couplings_MHz": [{"atom": "Ge125", "isotope": "Ge-73", "isotropic": -856.4, "principal_values": [-898.6, -835.6, -835.1]}, {"atom": "O193", "isotope": "O-17", "isotropic": -122.8, "principal_values": [-143.3, -112.6, -112.5]}, {"atom": "O136", "isotope": "O-17", "isotropic": -101.2, "principal_values": [-125.3, -89.4, -88.8]}, {"atom": "O186", "isotope": "O-17", "isotropic": -78.7, "principal_values": [-102.0, -67.5, -66.6]}], "included_correction_for_periodic_images_eV": 0.0, "near_atoms_angstrom": {"H194": [0.0, 0.0, 0.0], "O193": [-0.35, 0.25, 0.86], "Ge110": [0.96, 0.81, 1.91], "O137": [2.24, -0.43, -0.7], "O166": [2.06, 1.73, 0.89], "O185": [-0.67, 1.54, -2.37], "Ge125": [-2.72, 1.13, 0.59], "O153": [1.79, -0.59, 2.5], "O187": [0.91, -1.88, -2.51], "Ge129": [3.25, 0.82, -0.04], "Ge117": [2.31, -1.97, -1.48], "O167": [-3.01, 0.22, -1.98], "O191": [0.15, 1.67, 3.19], "O155": [-2.75, -2.33, -0.66], "O138": [2.15, -3.11, -0.18], "O132": [-2.46, 2.15, 2.03], "Ge122": [0.58, 2.48, -3.12], "O186": [-3.32, 2.51, -0.39], "O136": [-4.16, 0.18, 1.13]}}, "change of HSE06's formation energy in a cell of twice the area, eV": -0.26, "higher_forms_without_the_electronic_search": {"r²SCAN": [{"eV_higher": 0.21, "net_spin_moment_mu_B": 1, "new_bonds_angstrom": {"O193–H194": 0.98}, "broken_bonds_angstrom": {"Ge110–O193": 2.86}}]}}, {"charge": "−1", "formation_energy_eV": {"HSE06": 0.79, "HISS": 1.04, "r²SCAN": 0.57}, "in_HSE06": {"net_spin_moment_mu_B": 0, "atoms": [{"atom": "H194", "bonds_angstrom": {"O193": 0.975}, "iao_charge": 0.36}, {"atom": "Ge125", "bonds_angstrom": {"O186": 1.85, "O136": 1.877, "O132": 1.905}, "bond_angles_degrees": [86.5, 90.8, 100.4], "iao_charge": 0.81, "iao_charge_in_the_clean_stack": 1.65}, {"atom": "O193", "bonds_angstrom": {"H194": 0.975, "Ge110": 1.737}, "bond_angles_degrees": [110.1], "iao_charge": -0.81, "iao_charge_in_the_clean_stack": -0.81}], "new_bonds_angstrom": {"O193–H194": 0.98}, "broken_bonds_angstrom": {"Ge125–O193": 3.23}, "largest_move_of_a_host_atom_angstrom": {"within 5 Å": 1.53, "beyond": 0.61}, "included_correction_for_periodic_images_eV": 0.13, "near_atoms_angstrom": {"H194": [-0.98, -0.46, 0.71], "O193": [-0.16, -0.8, 1.11], "Ge110": [0.74, 0.49, 1.83], "O166": [1.63, 1.37, 0.57], "O185": [-0.68, 1.46, -2.39], "Ge125": [-2.78, 1.02, 0.58], "O187": [0.9, -1.75, -2.47], "O137": [3.0, -0.66, -0.88], "O191": [-0.14, 1.63, 2.83], "Ge129": [3.18, 0.84, -0.04], "O153": [1.87, -0.28, 2.9], "Ge117": [2.38, -2.07, -1.6], "O155": [-2.85, -2.31, -0.73], "O167": [-3.18, 0.25, -2.13], "O138": [2.12, -3.22, -0.31], "Ge122": [0.6, 2.4, -3.1], "O132": [-2.89, 2.13, 2.11], "O186": [-3.35, 2.48, -0.39], "O136": [-4.43, 0.23, 1.0]}}, "change of HSE06's formation energy in a cell of twice the area, eV": -0.29, "higher_forms_without_the_electronic_search": {"r²SCAN": [{"eV_higher": 0.17, "net_spin_moment_mu_B": 0, "new_bonds_angstrom": {"O193–H194": 0.96}, "broken_bonds_angstrom": {"Ge125–O193": 3.34}}, {"eV_higher": 0.75, "net_spin_moment_mu_B": 0, "new_bonds_angstrom": {"Ge110–H194": 1.52}}, {"eV_higher": 1.56, "net_spin_moment_mu_B": 0, "new_bonds_angstrom": {"Ge112–H194": 1.56}}]}}], "agreement_of_the_functionals": {"formation_energies_of_one_sign": "2 of 3"}, "run_times": ["r²SCAN relaxation in our DFT code, 24 runs (193 to 194 atoms): 119 to 1,390 s each on 16 vCPUs (AMD EPYC, AMD EPYC 9755, Intel Xeon).", "search of the defect's forms with the learned potential PET-MAD, 2 runs (194 atoms): 550 to 737 s each on 16 vCPUs (Intel Xeon).", "r²SCAN single point with a search for lower states in our DFT code, 4 runs (193 to 194 atoms): 159 to 402 s each on 16 vCPUs (AMD EPYC, AMD EPYC 9755).", "r²SCAN rough single points on the proposed forms in our DFT code, 8 runs (194 atoms): 101 to 278 s each on 16 vCPUs (AMD EPYC, Intel Xeon, Intel Xeon 6975P-C).", "relaxations with a learned potential, and not DFT, 6 runs (194 atoms): 4 to 15 s each on one shared H100.", "HSE06 relaxation in our DFT code, 4 runs (193 to 194 atoms): 317 to 1,370 s each on 32 vCPUs (AMD EPYC, Intel Xeon).", "HSE06 single point with a search for lower states in our DFT code (193 atoms): 48 s on one H200.", "HSE06 single point with a search for lower states in our DFT code, 3 runs (194 atoms): 42 to 47 s each on one H100.", "HISS single point with a search for lower states in our DFT code, 3 runs (194 atoms): 55 to 83 s each on one H100.", "HISS single point with a search for lower states in our DFT code (193 atoms): 60 s on one H200.", "TASK single point with a search for lower states in our DFT code, 3 runs (194 atoms): 17 to 19 s each on one H100.", "TASK single point with a search for lower states in our DFT code (193 atoms): 150 s on 16 vCPUs (AMD EPYC).", "r²SCAN relaxation in our DFT code (193 atoms): 21 s on one H100.", "HSE06 relaxation in our DFT code (386 atoms): 55 s on one H200.", "HSE06 relaxation in our DFT code, 3 runs (387 atoms): 58 to 96 s each on one H100."]}